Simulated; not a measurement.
{"formula": "CsRb4K3F8", "space_group": "R-3m", "property": "refractive index and optical absorption", "method": {"name": "r²SCAN by independent particles, moved to HSE06's gap, without excitons, local fields, phonons or spin–orbit coupling", "program": "dft", "known_error": "In our tests on 54 crystals with direct gaps over 1.2 eV, it missed the refractive index measured below the gap by 3% on average, while Abbe numbers were about a quarter too high, and absorption near the edge was often only half the measured."}, "notes": ["The onsets rest on HSE06's gap, which is too narrow in such halides, and leave out excitons, which lower a real edge and so take back part of that error. In our tests on five, that gap lay from 1.5 eV under the measured edge of absorption to 0.3 above it.", "The remaining notes are on the crystal's structure and ground state.", "The gap of a halide in r²SCAN is typically 25 to 35% too narrow, by our tests."], "caution": "Some of these results are doubtful; see the notes after them.", "structure": {"cell": {"a": 7.891, "c": 19.332}, "sites": [["Cs", "3a", 0, 0, 0], ["Rb", "3b", 0, 0, 0.5], ["Rb", "9d", 0.5, 0, 0.5], ["K", "9e", 0.5, 0, 0], ["F", "6c", 0, 0, 0.2542], ["F", "18h", 0.1594, 0.8406, 0.5848]], "relaxed_in": "r²SCAN", "starting_structure": "a calculated one from the Alexandria database"}, "values": {"refractive_index_at_long_wavelengths": 1.44, "electronic_permittivity": 2.06, "refractive_index_at_589_nm": 1.44, "birefringence_at_long_wavelengths": 0.0, "birefringence_at_589_nm": 0.0, "abbe_number": 90, "onset_of_direct_absorption_at_1_per_μm_eV": 7.81, "onset_above_band_gap_eV": 0.39, "onset_of_direct_absorption_at_10_per_μm_eV": 8.73, "direct_absorption_at_589_nm_per_μm": 0, "efficiency_of_an_ideal_solar_cell_0.5_μm_thick_by_direct_absorption_percent": 0.0}, "ground_state": {"method": "r²SCAN", "program": "dft", "energy_above_hull_meV_per_atom": 19, "magnetic_order": "none"}, "notes_on_the_results": {"notes": ["Every transition is moved up by 1.24 eV, which makes the least direct gap 7.43 eV, as in HSE06. That is also its band gap. The calculated cell is nearly 4 copies of a smaller one, whose bands it folds together, so the least direct gap here may be an indirect gap of that smaller cell.", "The transition across r²SCAN's least direct gap, at Γ in this cell's folded zone, is weak: its Kane energy 2|p|²/m is 0.41 eV, as a mean over polarisations (0.61 across c and 0.00 along c). That is summed over the 2 transitions within about 0.03 eV of the lowest. The first transition at that point whose mean Kane energy is 1 eV or more lies 0.41 eV higher.", "Direct absorption that is under 1 per μm, but can still matter in a thick piece, begins at the least direct gap of 7.43 eV.", "Up to 14 eV, the mean ε₂, smoothed by 0.1 eV, has peaks of 1.4 at 11.2 eV and 1.4 at 13.3 eV.", "Spin–orbit coupling, which is left out, narrows the band gap by 0.06 eV, and may move the onsets by as much."]}, "run_times": {"this_property": ["HSE06 single point with band energies (16 atoms, 16 k-points, bands at 4 k-points): 15 s on 16 vCPUs (AMD EPYC).", "r²SCAN single point with independent-particle optics (16 atoms, 4×4×4 k-mesh, 135 bands, k·p interpolation between the k-points): 81 s on 4 vCPUs (Intel Xeon).", "r²SCAN single point with independent-particle optics (16 atoms, 4×4×4 k-mesh, 1 k-point for the optics, 43 empty bands): 31 s on 4 vCPUs (Intel Xeon).", "Together these used 11 vCPU-minutes."]}}